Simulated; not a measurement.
{"formula": "Cs2AgIrF6", "space_group": "Fm-3m", "property": "refractive index and optical absorption", "method": {"name": "r²SCAN by independent particles, moved to HSE06's gap, without excitons, local fields, phonons or spin–orbit coupling", "program": "dft", "known_error": "In our tests on 54 crystals with direct gaps over 1.2 eV, it missed the refractive index measured below the gap by 3% on average, while Abbe numbers were about a quarter too high, and absorption near the edge was often only half the measured."}, "notes": ["If p, d or f levels of Ir form a band edge, spin–orbit coupling mixes them, which can brighten a weak or forbidden transition, though not one that parity forbids.", "If this gap lies between the filled and the empty d levels of Ir, excitations within that shell can absorb light far below it.", "The onsets share the error of HSE06's gap. We have no test on such crystals, and in our tests on nine compounds of Pd, Pt or Ir without moments, none an oxide, fluoride or chloride, HSE06 missed the measured gap by 0.3 eV on average, either way.", "The remaining notes are on the crystal's structure and ground state.", "r²SCAN puts Cu's and Ag's filled d levels too high, so such a compound's gap is typically 1 to 2 eV too narrow, and can close.", "With spin–orbit coupling a gap in r²SCAN is usually too narrow, so it needn't be nearer the real one than the gap without."], "caution": "Some of these results are doubtful; see the notes after them.", "values": {"refractive_index_at_long_wavelengths": 1.68, "electronic_permittivity": 2.81, "refractive_index_at_589_nm": 1.7, "abbe_number": 45, "onset_of_direct_absorption_at_1_per_μm_eV": 5.38, "onset_above_band_gap_eV": 1.8, "onset_of_direct_absorption_at_10_per_μm_eV": 5.48, "direct_absorption_at_589_nm_per_μm": 0, "efficiency_of_an_ideal_solar_cell_0.5_μm_thick_by_direct_absorption_percent": 0.0}, "structure": {"cell": {"a": 8.898}, "sites": [["Cs", "8c", 0.25, 0.25, 0.25], ["Ag", "4a", 0, 0, 0], ["Ir", "4b", 0.5, 0.5, 0.5], ["F", "24e", 0.272, 0, 0]], "relaxed_in": "r²SCAN", "starting_structure": "a calculated one from the Alexandria database"}, "ground_state": {"method": "r²SCAN", "program": "dft", "energy_above_hull_meV_per_atom": 37, "magnetic_order": "none"}, "notes_on_the_results": {"notes": ["Every transition is moved up by 1.57 eV, which makes the least direct gap 3.58 eV, as in HSE06. That is also its band gap.", "The transition across r²SCAN's least direct gap, at X, is forbidden or nearly so: its Kane energy 2|p|²/m is under 0.01 eV. No transition at that point up to 3.0 eV higher has a mean Kane energy of 1 eV.", "Direct absorption that is under 1 per μm, but can still matter in a thick piece, begins at the least direct gap of 3.58 eV.", "Up to 11 eV, the mean ε₂, smoothed by 0.1 eV, has peaks of 2.4 at 6.3 eV, 1.0 at 8.4 eV, 2.7 at 9.3 eV and 3.6 at 10.3 eV.", "Spin–orbit coupling, which is left out, narrows the least direct gap by 0.34 eV, and may move the onsets by as much."]}, "run_times": {"this_property": ["HSE06 single point (10 atoms, 4×4×4 k-mesh): 10 s on 16 vCPUs (Intel Xeon).", "r²SCAN single point with independent-particle optics (10 atoms, 5×5×5 k-mesh, 89 bands, k·p interpolation between the k-points): 37 s on 4 vCPUs (Intel Xeon).", "r²SCAN single point with independent-particle optics (10 atoms, 5×5×5 k-mesh, 1 k-point for the optics, 21 empty bands): 6 s on 4 vCPUs (Intel Xeon).", "Together these used 5.5 vCPU-minutes."]}}